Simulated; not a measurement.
{"formula": "Ti5In4Ga", "space_group": "P4/mmm", "property": "magnetic ground state among collinear orders", "method": {"name": "r²SCAN", "program": "dft", "known_error": "On metals with no moment on V to Ni or in an f shell in our tests, it told rightly whether a magnet has a net moment or is an antiferromagnet in 4 of 7, gave moments to 7 of 18 that have no magnetic order, and made weak magnets' moments several times too large. Its competing phases and elements may have used any of our builds. Put on one zero, their energies agreed within 0.13 meV per atom in nine of ten, but about one magnetic run in fifty ended in another state."}, "notes": ["The moments are spins alone, and a site's is that within a sphere whose radius is about 0.4 of its atom's shortest bond.", "A label such as Ti1 counts that element's sites, in the structure's order.", "r²SCAN can give a metal moments that are too large, or that the real one lacks, and can choose the wrong order."], "caution": "Some of these results are doubtful; see the notes after them.", "values": {"magnetic_order": "antiferromagnetic", "kind_of_order_is_decided_in_this_method": true, "net_moment_μB_per_formula_unit": 0.0, "site_moments_μB": {"Ti1": [0.83, -0.83], "Ti2": [0.91, -0.91]}, "list_of_orders": [{"order": "the ground state's order (spins opposed in half of the Ti1–Ti1 pairs at 2.96 Å and all of the Ti1–Ti2 pairs at 4.33 Å)", "energy_meV_per_magnetic_atom": -7.2}, {"order": "spins opposed in half of the Ti1–Ti1 pairs at 2.96 Å and none of the Ti1–Ti2 pairs at 4.33 Å", "energy_meV_per_magnetic_atom": -4.1}, {"order": "spins opposed in none of the Ti1–Ti1 pairs at 2.96 Å, all of the Ti3–Ti3 pairs at 3.62 Å and all of the Ti1–Ti2 pairs at 4.33 Å", "energy_meV_per_magnetic_atom": -3.4}, {"order": "spins opposed in all of the Ti1–Ti1 pairs at 2.96 Å, none of the Ti3–Ti3 pairs at 3.62 Å and all of the Ti1–Ti2 pairs at 4.33 Å", "energy_meV_per_magnetic_atom": -0.7}, {"order": "parallel spins", "energy_meV_per_magnetic_atom": 0}]}, "structure": {"cell": {"a": 2.944, "c": 21.255}, "sites": [["Ti", "1a", 0, 0, 0], ["Ti", "2g", 0, 0, 0.2063], ["Ti", "2g", 0, 0, 0.4142], ["In", "2h", 0.5, 0.5, 0.1031], ["In", "2h", 0.5, 0.5, 0.3101], ["Ga", "1d", 0.5, 0.5, 0.5]], "relaxed_in": "r²SCAN", "starting_structure": "a calculated one from the Alexandria database"}, "ground_state": {"method": "r²SCAN", "program": "dft", "energy_above_hull_meV_per_atom": 15}, "notes_on_the_results": {"notes": ["By their coarse meshes of k-points, the list's energies can be several meV off.", "Spins are opposed in half of the Ti1–Ti1 pairs at 2.94 Å and in half of the Ti2–Ti2 pairs at 2.94 Å.", "This is the lowest state found from 12 collinear starts. The list's distances and energies, per magnetic atom, are from rougher runs with fewer k-points, on the structure relaxed from parallel spins. With the two compared states relaxed and with the full k-points, this state lies 7.2 meV per magnetic atom below parallel spins. The list leaves out further states, from +1.9 up. The atoms that count as magnetic here are 3/5 of the Ti.", "In its magnetic order, a distortion strains the crystal by up to 0.5%, which is averaged out in the structure that is given."]}}